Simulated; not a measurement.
{"formula": "Ti6Fe5Ru", "space_group": "Immm", "property": "Mössbauer parameters", "of": {"nucleus": "99Ru"}, "method": {"name": "r²SCAN", "program": "dft", "known_error": "In our tests its isomer shifts missed 11 measured ones by 0.06 mm/s on average, of a range of 1.9."}, "notes": ["The parameters are for atoms at rest. Velocities are for the γ ray of 89.4 keV. The coupling is eQVzz, for the excited level's tabulated quadrupole moment Q of +231 mb (Stone, IAEA, INDC(NDS)-0833, 2021).", "The isomer shift is against Ru metal, from the density at the nucleus by a straight line that is fitted to the measured shifts of 11 sites. Four of those are complex ions, which we calculated in salts of our own choice. We haven't compared this nucleus's calculated couplings with measured ones.", "The remaining notes are on the crystal's structure and ground state.", "r²SCAN puts the magnetic metals Cr, Fe and Co too low in energy beside many of their compounds, so one that has been made can seem unstable, most of all where that element is among its competing phases."], "caution": "Some of these results are doubtful; see the notes after them.", "structure": {"cell": {"a": 4.19, "b": 5.926, "c": 12.565}, "sites": [["Ti", "4g", 0, 0.2448, 0], ["Ti", "8l", 0, 0.2525, 0.3312], ["Fe", "2b", 0, 0.5, 0.5], ["Fe", "4i", 0, 0, 0.1666], ["Fe", "4j", 0.5, 0, 0.3321], ["Ru", "2c", 0.5, 0.5, 0]], "relaxed_in": "r²SCAN", "starting_structure": "a calculated one from the Alexandria database"}, "values": {"sites": {"Ru": {"isomer_shift_mm_per_s": 0.19, "quadrupole_coupling_mm_per_s": 0.05, "Vzz_1e21_V_per_m2": 0.6, "asymmetry": 0.6, "Vzz_axis": "along a"}}}, "ground_state": {"method": "r²SCAN", "program": "dft", "energy_above_hull_meV_per_atom": 11, "magnetic_order": "none"}, "notes_on_the_results": {"notes": ["At Ru, a coarser mesh of k-points changes the quadrupole coupling by 0.01 mm/s.", "By Löwdin's projections, Ru's d orbitals hold 7.46 electrons, and dxy + dx²−y² − (dxz + dyz)/2 − dz² is 0.00, with z along the axis of Vzz. These counts move charge from anions to cations, so they compare only between sites with like neighbours, and to about 0.03 electron. A positive imbalance makes Vzz more positive, but uneven p orbitals, which aren't counted, often outweigh it."]}, "run_times": {"this_property": ["r²SCAN single point with electric field gradients (12 atoms, 1,125 k-points): 19 s on 16 vCPUs (AMD EPYC).", "r²SCAN single point with electric field gradients (12 atoms, 560 k-points): 41 s on 4 vCPUs (AMD EPYC).", "r²SCAN single point (12 atoms, 560 k-points): 61 s on 4 vCPUs (AMD EPYC).", "Together these used 12 vCPU-minutes."]}}